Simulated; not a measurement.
{"formula": "CaAl2Te4", "space_group": "P4/nbm", "property": "point defect", "of": {"defect": "N on Te's site"}, "method": {"name": "r²SCAN+rVV10 supercell at one k-point, searched from several starting structures in PBEsol, corrected for its size, and set against HSE06's band edges", "program": "VASP 6.6.1, with our DFT code for the band edges and the permittivity, and pydefect 0.10.1 for the correction", "known_error": "Twenty-four acceptors' levels were 0.26 eV from measured ones on average, and mostly too deep; formation energies were 0.5 eV off for Schottky and Frenkel pairs, nearly all in halides, and a like calculation of neutral oxygen vacancies was 0.8 eV off."}, "notes": ["Charges from +1 to −1 were calculated, in a supercell of 56 atoms whose images lie 13.2 Å apart. There, at one mean-value k-point, away from Γ, VASP relaxed eight defect structures with PBEsol, and then, with r²SCAN+rVV10, the best at each charge that the defect held. A relaxation stops, often at its first step in the second functional, once it is predicted to gain under 4 meV more in the first or 8 meV in the second, and that gain is counted. One that runs out of steps may have up to 50 meV left. The size correction (after Kumagai and Oba) uses a static permittivity of 12.2 to 12.9 by axis.", "Only the nearest neighbours are listed, so longer bonds may be left out.", "The remaining notes are on the crystal's structure and ground state.", "The gap in r²SCAN+rVV10 is typically 20 to 30% too narrow, by our tests.", "With spin–orbit coupling a gap in r²SCAN+rVV10 is usually too narrow, so it needn't be nearer the real one than the gap without."], "caution": "Some of these results are doubtful; see the notes after them.", "values": {"stable_charges": null, "transition_levels": null, "formation_energy_with_fermi_level_at_valence_band_top_eV": null, "formation_energy_with_fermi_level_in_mid_gap_eV": null}, "structure": {"origin_choice": 2, "cell": {"a": 8.08, "c": 6.703}, "sites": [["Ca", "2a", 0.25, 0.25, 0], ["Al", "2c", 0.75, 0.25, 0], ["Al", "2d", 0.75, 0.25, 0.5], ["Te", "8m", 0.0725, 0.9275, 0.2474]], "relaxed_in": "r²SCAN+rVV10", "starting_structure": "a calculated one, made by putting other elements into a structure from the Materials Project or the Crystallography Open Database and relaxing it with the learned potential PET-OMat"}, "ground_state": {"method": "r²SCAN+rVV10", "program": "our DFT code", "energy_above_hull_meV_per_atom": 7, "magnetic_order": "none"}, "notes_on_the_results": {"notes": ["The band edges are HSE06's, by our DFT code, 2.0 eV apart. Aligned by the mean electrostatic potential, HSE06's valence-band top lies 0.25 eV below r²SCAN+rVV10's, and its conduction-band bottom 0.05 eV above r²SCAN+rVV10's, whose gap is 1.68 eV with the supercell's settings. These values leave out spin–orbit coupling, which narrows the ground state's gap by 0.12 eV. Unless it is said below, a deep level stays put while those edges move, so its depth changes by that edge's shift.", "The defect's levels aren't settled, since at a charge of +1 the whole cell rearranged. Started from the same rearrangement, the perfect supercell gains nothing that matters in PBEsol, so the rearrangement is the defect's own, and reaches too far for this cell.", "The study goes on without counting those runs of the defect, so none of the numbers below is settled. That leaves no calculated state at a charge of +1, though one there may be stable. It may lie far lower, so any formation energy below may be far too high, and any charge beyond those that were calculated is a guess. As the Fermi level rises through the gap, the defect's charge goes from 0 to −1. (0/−1) is shallow: no deeper state of its hole was found, and a hydrogen-like model with a calculated band mass of 0.5 free-electron masses binds it by roughly 0.045 eV.", "At a charge of −1, it has 2 Al at 1.86 Å and 2 Ca at 2.38 Å, where Te had 2 Al at 2.63 Å and 2 Ca at 3.41 Å, and lies 0.7 Å off the site, and 2 Ca atoms have moved 1.2 Å towards the defect's site.", "Formation energy, not settled: 2.92 eV with the Fermi level in mid-gap (3.87 eV at the valence-band top and 1.93 eV at the conduction-band bottom), under the conditions of growth that favour the defect most, with chemical potentials, counted from the elements at 0 K, of −2.08 eV for N and −0.03 eV for Te, in equilibrium with solid Al₂Te₃ from the Materials Project, solid AlN from the Materials Project and solid Al₂Te₅ from the Materials Project. These energies put the crystal 7 meV per atom above its competing phases of other formulas, which is within the functional's error, so it is taken as level with them, which narrows the chemical potentials' range or fixes them.", "At a charge of +1 at least one starting structure didn't settle, or rearranged the whole cell, and is left out.", "These further numbers aren't settled. A state at a charge of +1 isn't counted, since the whole cell rearranged. If it is counted, then by r²SCAN+rVV10's own states, at +1 and −1, the uncounted state at a charge of +1 misses being stable by 0.86 eV."]}, "run_times": {"this_property": ["Our DFT code, r²SCAN single point, 2 runs (14 atoms): 10 s (24 k-points) and 15 s (96 k-points) on 4 vCPUs (AMD EPYC).", "Our DFT code, r²SCAN single point with band energies (14 atoms, 24 k-points, bands at 53 k-points): 12 s on 16 vCPUs (AMD EPYC).", "Our DFT code, r²SCAN single point with band energies (14 atoms, 24 k-points, bands at 28 k-points): 20 s on 4 vCPUs (AMD EPYC).", "Our DFT code, HSE06 single point with band energies (14 atoms, 36 k-points, bands at 1 k-point): 53 s on 16 vCPUs (AMD EPYC).", "Our DFT code, r²SCAN single point with band energies (14 atoms, 54 k-points, bands at 4 k-points): 14 s on 4 vCPUs (Intel Xeon).", "Our DFT code, r²SCAN DFPT Γ-point phonons, permittivity and Born charges with their ground state (14 atoms, 36 k-points, further k-points of its own for the field's response): 1.8 min on 16 vCPUs (Intel Xeon).", "pydefect, finite-size charge corrections, 8 runs: 2 to 4 s each on 4 vCPUs, summing to 23 s.", "Its runs, timed or not, include those on the perfect crystal, and any on an element, but not those behind its hull of competing phases."]}}